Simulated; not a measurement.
{"formula": "Ru2TiGe", "space_group": "Fm-3m", "property": "lattice thermal conductivity", "of": {"temperature_K": 300}, "method": {"name": "the phonons' Boltzmann equation with three-phonon, four-phonon and isotope scattering but none by electrons, and wave-like tunnelling between branches, on forces from r²SCAN", "program": "The DFT code, phono3py 4.13 and FourPhonon 1.3, with our own scripts for the force constants", "known_error": "In our test of r²SCAN near 300 K on 44 crystals that are bonded in three dimensions, it lay typically 13% above single crystals' measured values and 50% above polycrystals', and one in ten was off by a factor of 2. None of those was a metal or a magnet, or held hydrogen."}, "notes": ["The crystal is taken as perfectly ordered, and any mixing of its elements on one kind of site, as in a solid solution, would usually lower the conductivity, and greatly if their masses differ widely.", "The conductivity is a mean over directions, for the perfect lattice as it is at 0 K, whether or not that survives to this temperature.", "The force constants were fitted to the forces in 72 randomly displaced supercells, without the long-range forces of Born charges, which need a gap.", "In r²SCAN the crystal has no gap, or one of under 0.1 eV. Heat that electrons carry, which is most of a good metal's, is left out, and so is their scattering of phonons. In our test, InAs, InSb and black phosphorus, whose calculated gaps are under 0.1 eV, came within 13% of their measured conductivities. Cu, TiC and θ-TaN came within 15% of the lattice's part in published calculations that have that scattering, but W was 4 times as high. Al was about 2 to 3.5 times as high as published even without it. TiN, HfN, TaC and NbC, which were checked for their high values, were 4 to 9 times as high as published lattice parts.", "The strongest bonds set the cubic forces' share, which says little of a loosely held atom.", "The carriers' medians are weighted by the heat that each mode carries, and that of the free path needn't be the product of the other two. These medians follow whichever modes still carry the heat, so more scattering can raise them.", "Branches are counted from the lowest at each wavevector.", "The phonons' mesh has 3,375 wavevectors, and a listed mode's share of the heat is that of all its equivalent wavevectors together. The modes nearest Γ also stand for the longer waves that the mesh misses, so their shares, and those of the lowest frequencies, depend on the mesh.", "The grains' walls are taken to scatter every phonon.", "The heat capacity and the diffusivity too are the vibrations' alone.", "The supercells' electrons are smeared by 0.2 eV, which weakens any anomaly that comes from the Fermi surface.", "Wavevectors q are in the reciprocal axes of the conventional cell.", "The remaining notes are on the crystal's structure and ground state.", "In an intermetallic compound, boride, carbide or silicide of a transition metal, the gap in r²SCAN can be too wide as well as too narrow."], "values": {"conductivity_W_per_m_K": 26, "isotopically_pure_conductivity_W_per_m_K": 34, "conductivity_in_100_nm_grains_W_per_m_K": 19, "frequency_below_which_heat_is_carried_in_100_nm_grains_cm-1": {"50%": 149, "90%": 224}, "percent_of_heat_by_the_lowest_three_branches_in_100_nm_grains": 62, "lattice_thermal_diffusivity_mm2_per_s": 9.5, "isochoric_heat_capacity_MJ_per_m3_K": 2.76, "heat_carriers": {"median_free_path_nm": 29, "median_speed_km_per_s": 2.8, "median_lifetime_ps": 11, "percent_of_heat_capacity_that_carries_half_the_heat": 6.9}, "frequency_below_which_heat_is_carried_cm-1": {"50%": 138, "90%": 215}, "percent_of_heat_by_frequency_cm-1": {"0 to 25": 3, "25 to 50": 9, "50 to 75": 6, "75 to 100": 10, "100 to 125": 13, "125 to 150": 19, "150 to 175": 14, "175 to 200": 12, "200 to 225": 7, "225 to 250": 3, "over 250": 4}, "percent_of_heat_by_branch": {"1": 19, "2": 24, "3": 26, "4": 7, "5": 5, "6": 5, "7 to 12": 13}, "modes_that_carry_the_most_heat": [{"branch": 3, "at": "q = (1/15, 1/15, 1/15)", "equivalent_wavevectors": 8, "frequency_cm-1": 41, "speed_km_per_s": 6.4, "lifetime_ps": 51, "percent_of_heat": 2.5}, {"branch": 3, "at": "q = (1/5, 1/15, 1/15)", "equivalent_wavevectors": 24, "frequency_cm-1": 78, "speed_km_per_s": 6.1, "lifetime_ps": 20, "percent_of_heat": 2.0}, {"branch": 3, "at": "q = (1/3, 1/5, 1/15)", "equivalent_wavevectors": 48, "frequency_cm-1": 132, "speed_km_per_s": 5.1, "lifetime_ps": 15, "percent_of_heat": 1.7}, {"branch": 3, "at": "q = (2/15, 0, 0)", "equivalent_wavevectors": 6, "frequency_cm-1": 48, "speed_km_per_s": 6.4, "lifetime_ps": 48, "percent_of_heat": 1.7}, {"branch": 1, "at": "q = (1/15, 1/15, 1/15)", "equivalent_wavevectors": 8, "frequency_cm-1": 23, "speed_km_per_s": 3.7, "lifetime_ps": 85, "percent_of_heat": 1.4}, {"branch": 2, "at": "q = (1/15, 1/15, 1/15)", "equivalent_wavevectors": 8, "frequency_cm-1": 23, "speed_km_per_s": 3.7, "lifetime_ps": 85, "percent_of_heat": 1.4}, {"branch": 3, "at": "q = (2/15, 2/15, 0)", "equivalent_wavevectors": 12, "frequency_cm-1": 67, "speed_km_per_s": 6.2, "lifetime_ps": 23, "percent_of_heat": 1.3}, {"branch": 3, "at": "q = (1/5, 1/5, 1/15)", "equivalent_wavevectors": 24, "frequency_cm-1": 101, "speed_km_per_s": 5.8, "lifetime_ps": 14, "percent_of_heat": 1.1}], "heat_capacity_weighted_anharmonic_linewidth_percent_of_frequency": 0.28, "cubic_forces_at_classical_thermal_displacements_percent_of_harmonic": 11, "four_phonon_percent_of_heat_carrying_phonons_scattering": 8, "tunnelling_percent_of_conductivity": 0}, "measured": ["Measured: thermal conductivity 11.2 W/(m K) (polycrystal, 300 K, less the electrons' part, PPMS thermal transport)."], "structure": {"cell": {"a": 6.039}, "sites": [["Ru", "8c", 0.25, 0.25, 0.25], ["Ti", "4a", 0, 0, 0], ["Ge", "4b", 0.5, 0.5, 0.5]], "relaxed_in": "r²SCAN", "starting_structure": "a calculated one from the Materials Cloud three-dimensional crystals database, as copied in the data set Massive Atomic Diversity"}, "ground_state": {"method": "r²SCAN", "program": "dft", "energy_above_hull_meV_per_atom": 0, "magnetic_order": "none"}, "notes_on_the_results": {"notes": ["The conductivity would be 11% higher without four-phonon scattering, and 1% higher in the relaxation-time approximation.", "Our own correction for the longest sound waves, which phono3py's mesh samples poorly, gives 4% of the conductivity.", "By the fitted force constants, the lowest optical mode at Γ is 207 cm⁻¹, with 76% of its kinetic energy on Ge and 24% on Ru; and the lowest mode of the waves that double the cell, at X, is 153 cm⁻¹, moving the atoms mostly across the wavevector, with 100% of its kinetic energy on Ru.", "A separate calculation of its harmonic spectrum, by frozen waves, found no imaginary mode at its own wavevectors."]}, "run_times": {"this_property": ["Drawing of randomly displaced supercells: 1 s on 4 vCPUs (AMD EPYC).", "r²SCAN single point, 53 runs: from 20 s (16 atoms, 72 k-points) to 2.4 min (32 atoms, 48 k-points) on 4 vCPUs, summing to 58 min.", "r²SCAN single point, 20 runs: from 14 s (28 atoms, 48 k-points) to 56 s (32 atoms, 48 k-points) on 16 vCPUs, summing to 8.4 min.", "r²SCAN single point, 3 runs (32 atoms): from 4 s to 4 s (both of those: 96 k-points) on one H100 GPU, summing to 11 s.", "phono3py and FourPhonon, phonon Boltzmann transport with three-phonon scattering and randomly sampled four-phonon processes, after a fit of force constants to given forces (4 atoms, 3,375 three-phonon q-points): 2.0 min on 16 vCPUs (AMD EPYC).", "Together these used 6.6 vCPU-hours and 11 s of an H100."]}}